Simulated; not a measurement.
{"formula": "Mn(SCN)2·4H2O", "space_group": "P2_1/c", "property": "magnetic ground state among collinear orders", "method": {"name": "r²SCAN+rVV10", "program": "dft", "known_error": "On insulators without a U in our tests, it told rightly whether a magnet has a net moment or is an antiferromagnet in 124 of 135, missed measured ordered moments by 0.4 μB on average, and gave an order to 9 of 22 that really have none. Its competing phases and elements may have used any of our builds. Put on one zero, their energies agreed within 0.13 meV per atom in nine of ten, but about one magnetic run in fifty ended in another state."}, "notes": ["The moments are spins alone, and a site's is that within a sphere whose radius is about 0.4 of its atom's shortest bond.", "Without a U, the gap in r²SCAN+rVV10 of a compound with moments on an open d shell can be several times too narrow."], "caution": "Some of these results are doubtful; see the notes after them.", "structure": {"cell": {"a": 7.603, "b": 9.267, "c": 6.978, "beta": 110.91}, "sites": [["N", "4e", 0.1919, 0.1691, 0.1124], ["H", "4e", 0.1283, 0.693, 0.8346], ["H", "4e", 0.2031, 0.5383, 0.907], ["H", "4e", 0.2536, 0.564, 0.3152], ["H", "4e", 0.3338, 0.6306, 0.5311], ["Mn", "2a", 0, 0, 0], ["C", "4e", 0.2879, 0.2284, 0.6435], ["O", "4e", 0.0982, 0.5906, 0.809], ["O", "4e", 0.2176, 0.6251, 0.4099], ["S", "4e", 0.4226, 0.0863, 0.6807]], "relaxed_in": "r²SCAN+rVV10", "starting_structure": "a measured one from the Crystallography Open Database"}, "values": {"magnetic_order": "antiferromagnetic", "kind_of_order_is_decided_in_this_method": false, "net_moment_μB_per_formula_unit": 0.0, "site_moments_μB": {"Mn": [4.15, -4.15]}, "list_of_orders": [{"order": "spins opposed in all of the Mn–Mn pairs at 5.80 Å, none at 6.98 Å and all at 7.60 Å", "energy_meV_per_magnetic_atom": -0.5}, {"order": "the ground state's order (spins opposed in all of the Mn–Mn pairs at 5.80 Å, none at 6.98 Å and none at 7.60 Å)", "energy_meV_per_magnetic_atom": -0.3}, {"order": "spins opposed in half of the Mn–Mn pairs at 5.80 Å, none at 6.98 Å and none at 7.60 Å", "energy_meV_per_magnetic_atom": -0.3}, {"order": "spins opposed in half of the Mn–Mn pairs at 5.80 Å, all at 6.98 Å and all at 7.60 Å", "energy_meV_per_magnetic_atom": -0.2}, {"order": "parallel spins", "energy_meV_per_magnetic_atom": 0}]}, "ground_state": {"method": "r²SCAN+rVV10", "program": "dft", "energy_above_hull_meV_per_atom": 144}, "notes_on_the_results": {"notes": ["By their coarse meshes of k-points, the list's energies can be several meV off.", "The lowest orders that were compared lie within 1 meV per magnetic atom of each other, so in this method the crystal would order only below about 10 K, if at all, unless other pairs of spins couple more strongly.", "Its volume ends 7% smaller and its cell's c ends 6% shorter than in the measured structure from which it began. The calculation leaves out thermal and zero-point expansion.", "The magnetic order is undecided, since the lowest states are too close to rank with confidence. One of them has a net moment of 5.0 μB per formula unit, and the values are for another. Spins are opposed in all of the Mn–Mn pairs at 5.80 Å and in none at 6.98 Å. The spins form alternating (010) layers, 4.6 Å apart.", "This is the lowest state found from eight collinear starts. The list's distances and energies, per Mn, are from rougher runs with fewer k-points, on the structure relaxed from parallel spins. With the full k-points, and relaxed only where that promised a gain, this state lies 0.3 meV per Mn below parallel spins. Relaxing this order promised next to no gain, so its structure is the one to which the parallel start relaxed. The order that is lowest in the list has no final run to set against this one, so the pattern of the opposed spins is in doubt. The gap depends on the order: in r²SCAN+rVV10 and on the same k-points, another state, with a net moment of 5.0 μB per formula unit, has a gap that is 0.08 eV narrower. The list leaves out further states, from −0.2 up."]}}